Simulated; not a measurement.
{"formula": "TiOCl", "space_group": "Pmmn", "property": "the elastic constants, and the bulk, shear and Young's moduli", "method": {"name": "small strains, starting from the crystal as relaxed in vdW-DF2", "program": "VASP 6.6.1", "run_in": "vdW-DF2", "as_run": ["VASP strained the relaxed crystal, in vdW-DF2."], "in_general": "The cell is strained slightly along each independent direction, its atoms are relaxed, and the elastic constants are read from the stresses, in the ground state's own method and magnetic order. The moduli are Hill's means for a dense polycrystal at 0 K. They say how a perfect crystal gives at first, and nothing of when it yields or breaks. Our DFT code, VASP or ABINIT gives the forces and stresses, and our own scripts fit the constants to them. Outside our DFT code they also relax the atoms, and they correct VASP's stress for its cutoff.", "caveats": ["The ground state's runs didn't search the filling of the open d or f shell, so a state of lower energy, perhaps with a gap, may have been missed."]}, "notes": ["VASP strained the relaxed crystal, in vdW-DF2."], "values": {"bulk_modulus_in_GPa": null, "shear_modulus_in_GPa": null, "Young's_modulus_in_GPa": null}, "structure": {"origin_choice": 2, "cell": {"a": 3.475, "b": 3.824, "c": 8.197}, "sites": [["Ti", "2a", 0.25, 0.25, 0.1215], ["O", "2b", 0.25, 0.75, 0.058], ["Cl", "2b", 0.25, 0.75, 0.6675]], "relaxed_in": "vdW-DF2", "starting_structure": "a measured one from the Crystallography Open Database"}, "notes_on_the_results": {"notes": ["Stiffness: no result. A strained cell's calculation didn't finish."]}, "run_times": {"this_calculation": ["The learned potential PET-OMat, finite-difference Hessian to precondition DFT's relaxation, 5 runs (12 atoms): 11 to 13 s each on 4 vCPUs (Intel Xeon), summing to 60 s.", "VASP, vdW-DF2 relaxation in a fixed cell for the elastic constants, 4 runs (12 atoms, 945 k-points, spin-polarised): from 86 min to 4.3 h (both of those: 4 steps) on 16 vCPUs, summing to 9.4 h.", "VASP, vdW-DF2 relaxation in a fixed cell for the elastic constants, unfinished (12 atoms, 945 k-points, spin-polarised): 6.0 h on 16 vCPUs (AMD EPYC).", "Together these used 246 vCPU-hours."]}}